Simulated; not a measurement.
{"formula": "Sr5NbN5", "space_group": "Pbcm", "property": "refractive index and optical absorption", "method": {"name": "r²SCAN by independent particles, moved to HSE06's gap, without excitons, local fields, phonons or spin–orbit coupling", "program": "dft", "known_error": "In our tests on 54 crystals with direct gaps over 1.2 eV, it missed the refractive index measured below the gap by 3% on average, while Abbe numbers were about a quarter too high, and absorption near the edge was often only half the measured."}, "notes": ["The onsets share the error of HSE06's gap. In our tests on 150 semiconductors to which it gave 1 to 4 eV, HSE06 missed the measured gap by 0.3 eV on average, and was up to about 1 eV too narrow in ionic ones.", "The remaining notes are on the crystal's structure and ground state.", "The gap in r²SCAN is typically 20 to 30% too narrow, by our tests."], "values": {"refractive_index_at_long_wavelengths": 2.34, "electronic_permittivity": 5.49, "refractive_index_at_589_nm": 2.53, "refractive_index_at_589_nm_by_polarisation": {"along a": 2.5, "along b": 2.57, "along c": 2.52}, "birefringence_at_long_wavelengths": 0.041, "birefringence_at_589_nm": 0.074, "abbe_number": null, "onset_of_direct_absorption_at_1_per_μm_eV": 2.54, "onset_above_band_gap_eV": 0.46, "onset_of_direct_absorption_at_10_per_μm_eV": 3.16, "direct_absorption_at_589_nm_per_μm": 0, "efficiency_of_an_ideal_solar_cell_0.5_μm_thick_by_direct_absorption_percent": 11.7}, "structure": {"cell": {"a": 6.456, "b": 17.898, "c": 7.289}, "sites": [["Sr", "4c", 0.0412, 0.25, 0], ["Sr", "4d", 0.1855, 0.0805, 0.25], ["Sr", "4d", 0.495, 0.735, 0.25], ["Sr", "8e", 0.2913, 0.5753, 0.0065], ["Nb", "4d", 0.2783, 0.4069, 0.25], ["N", "4d", -0.0034, 0.4482, 0.25], ["N", "4d", 0.1423, 0.6761, 0.25], ["N", "4d", 0.4746, 0.489, 0.25], ["N", "8e", 0.352, 0.1539, 0.5317]], "relaxed_in": "r²SCAN", "starting_structure": "a measured one from the Crystallography Open Database"}, "ground_state": {"method": "r²SCAN", "program": "dft", "energy_above_hull_meV_per_atom": 0, "magnetic_order": "none"}, "notes_on_the_results": {"notes": ["Every transition is moved up by 0.58 eV, which makes the least direct gap 2.10 eV, as in HSE06. The band gap in HSE06 is 2.08 eV, and without phonons nothing is absorbed between the two.", "The transition across r²SCAN's least direct gap, at Γ, is forbidden or nearly so: its Kane energy 2|p|²/m is under 0.01 eV. The first transition at that point whose mean Kane energy is 1 eV or more lies 1.82 eV higher.", "Direct absorption that is under 1 per μm, but can still matter in a thick piece, begins at the least direct gap of 2.10 eV.", "Some polarisation reaches 1 per μm at 2.27 eV, and at 2.64 eV all of them do, a spread of 0.37 eV. By axis, it is first reached at 2.64 eV along a, 2.54 eV along b and 2.27 eV along c.", "Up to 9 eV, the mean ε₂, smoothed, has a peak of 6.3 at 5.7 eV.", "The mean index rises by 0.2094 from 656 to 486 nm, for an Abbe number of 7.3, which doesn't count, since the crystal absorbs at or near those wavelengths.", "Sunlight (AM1.5G) offers 12.8 mA/cm² above the band gap of 2.08 eV, of which a film 500 nm thick on a mirror, with no reflection at its front, absorbs 7.2. With only the radiative loss of a perfect absorber with that gap, a film's efficiency would be 11.7%."]}, "run_times": {"this_property": ["HSE06 single point with band energies (44 atoms, 12 k-points, bands at 6 k-points): 55 s on 32 vCPUs (AMD EPYC).", "r²SCAN single point with independent-particle optics, 2 runs (44 atoms, 24 k-points): 36 s (1 k-point for the optics, 189 empty bands) and 26 min (283 empty bands) on 16 vCPUs.", "Together these used 7.7 vCPU-hours."]}}